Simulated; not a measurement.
{"formula": "K2NiO2", "space_group": "I4/mmm", "property": "band gap", "method": {"name": "HSE06, without phonons or spin–orbit coupling", "program": "dft", "known_error": "In our tests on 44 magnetic insulators of 3d metals, HSE06 missed the measured gap, mostly an edge of absorption, by 0.7 eV on average, and was usually too wide."}, "notes": ["Whether the gap is direct is judged in the zone of the magnetic cell, which is twice as large as the crystal's primitive cell and folds its bands.", "Excitations within a partly filled d shell can absorb light far below this gap.", "The remaining notes are on the crystal's structure and ground state.", "r²SCAN+U can choose the wrong magnetic order, or give one to a crystal that really has none."], "caution": "The crystal's structure or ground state is in some doubt; see the notes after the results.", "structure": {"cell": {"a": 3.913, "c": 12.846}, "sites": [["K", "4e", 0, 0, 0.3431], ["Ni", "2a", 0, 0, 0], ["O", "4e", 0, 0, 0.1321]], "relaxed_in": "r²SCAN+U (U = 2.4 eV on Ni)", "starting_structure": "a measured one from the Crystallography Open Database"}, "values": {"band_gap_eV": 3.98, "gap_type": "indirect", "least_direct_gap_eV": 4.1, "sizes_of_the_largest_moments_within_atomic_spheres_μB": {"Ni": 1.43, "O": 0.26}}, "ground_state": {"method": "r²SCAN+U", "program": "dft", "energy_above_hull_meV_per_atom": 0, "band_gap_eV": 2.63, "magnetic_order": "antiferromagnetic"}, "notes_on_the_results": {"notes": ["The remaining notes are on the crystal's structure and ground state.", "The lowest calculated mixture of competing phases rests on the fitted energy of Ni, with which that metal's compounds are usually off by 0.1 eV for each of its atoms, and seldom by over 0.3. Alloys and other metal-rich compounds of Ni are left out in r²SCAN+U, and one of them might lower the mixture."]}, "run_times": {"this_property": ["HSE06 single point with band energies (10 atoms, 36 k-points, bands at 5 k-points, spin-polarised): 22 s on 16 vCPUs (AMD EPYC)."]}}